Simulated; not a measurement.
{"film": "amorphous SiOₓ with x = 1.75", "gas": "Ar", "method": "Plane-wave PAW DFT in VASP 6.6.1, at Γ, in fixed periodic cells with one neutral molecule or atom of the gas. The learned potential PET-MAD-S 1.6, with D3, proposed the sites and paths, and chose the optimiser's steps. Any structure here was then relaxed on r²SCAN+rVV10's own forces, with a cutoff of 400 eV and VASP's standard PAW datasets for most non-metals. Those settings also gave the vibrations, and leave multiple bonds such as N₂'s about 1% too long. Energies are single points at those structures, with more accurate datasets and a cutoff of 600 eV, in r²SCAN+rVV10, rev-vdW-DF2, PBE0-D3(BJ) and r²SCAN. The last lacks long-range dispersion, and any of them may prefer another site or path than the first's. Spin is assumed to be absent. Energies have no zero-point or thermal term, unless they say so.", "cells": "The film is modelled by 5 periodic cells, with no surface, which were chosen from 12 for a low energy and a wide gap. Each was built from chosen groups, with no dangling bond, by Wooten, Winer and Weaire's bond switching on our own rough springs, at a chosen 2.2 g/cm³, so its chemistry is assumed, and a deposited film has more defects. The learned potential PET-MAD-S 1.6 then relaxed each, with or without a brief anneal, and kept whichever of 30 or more local disturbances lowered it, and r²SCAN+rVV10 relaxed it to zero stress. This case tried 5 of them, with their atoms relaxed again in VASP.", "check_against_measurements": "This case has no verdict of its own. r²SCAN+rVV10's medians, with zero-point energy, were compared with measurements by marks that were set beforehand. Plain, melt-quenched amorphous SiO₂ passes, against silica glass. For He, Ne, H₂, O₂, Ar and N₂ the barriers to diffusion are off by 0.11 eV (14%) on average, and the permeabilities, at 200 to 1,000 °C, by a factor of 5. With Kr too, the permeabilities' activation energies are off by 0.16 eV (19%). Ar's barriers are too high, and O₂'s and N₂'s too low. SiO₂ of ordinary density that was built by bond switching is too open: its permeabilities are about 30 times too high, and their activation energies just miss their mark of 25%. A looser set of four barriers to diffusion, whose real films may differ from these cells, is off by 44%, and misses its mark of 35%. He's in amorphous ZrSiO₄ is within 1%, and water's is too low by under 10% in SiO₂ and by about a quarter in porous SiCOH, but H₂'s in hydrogenated carbon is six times too high. Against membranes that probably have pores or defects, with no mark, the activation energies of He and H₂ in SiC:H are six to eight times too high, and in the most methylated SiCOH, He's is about 20% too high and CO₂'s a third of the measured one. So a deposited film may pass a gas far more easily than these cells do.", "known_errors": "These are of the barrier to permeation in r²SCAN+rVV10, with percentages of the values' mean size. A case's cells scatter by 0.42 eV (37%) on average, as a standard deviation, so a median of five is itself rough. In cells of 22 films, nearly all of light elements, eight k-points or single points in a second code (our DFT code) each moved it by under 0.01 eV (under 1%) on average. Relaxing at the final settings moved it by 0.02 eV (1%), mostly through one cell that fell by a fifth. In the learned potential, eight copies of the cell with one molecule lowered it by 0.04 eV (3%) on average, and by up to 0.12 eV, in the 20 that converged. A harder search from another seed gave the same value, to 0.03 eV, in 24 of 28 cells, a lower one in two, a higher one in one, and no path in one. ", "film_alone": {"atoms_in_a_cell": {"Si": 40, "O": 70}, "density_g_per_cm3": 2.25, "median_gap_at_Γ_eV": {"r²SCAN+rVV10": 4.66, "rev-vdW-DF2": 4.25, "PBE0-D3(BJ)": 6.37, "r²SCAN": 4.71}}, "definitions": "A cell's path is the lowest that was found on which the gas can go on without end, in any one direction, through the periodic film. A window is a narrow place between two voids, and a top is a maximum of the energy along a path. The barrier to permeation is the highest top's energy minus the free gas's, and is negative where the whole path lies below that. The barrier to diffusion is that top's energy minus the cell's lowest site's, for a gas that has come to equilibrium among the sites. The gas has to stay whole, with no new covalent bond, though it may bind to a metal's ion, and H₂O, NH₃, HF and H₂ to any cation. Nothing here includes pinholes, cracks, grain boundaries, pores wider than a cell or transport after a reaction, any of which can carry far more in a real film. The potential searched the windows, dropping any hop in which the gas reacts, and it alone shows that a path joins up. DFT converged those of its tops that could be the highest, and their rivals, and then relaxed to both sides of the highest. A ring is a loop of the film's bonds at that top. The gas is followed in straight lines from the top to the minima on both sides, and may cross the smallest ring well before or after the top, which counts only if that ring is still whole. A larger ring is also named if one was found around the gas at the top. A top's lowest vibration is taken for the one along the path, and is left out. The gas's vibrations are harmonic, with the film held. One whose force constant is negative or under 0.05 eV/Å² is listed as soft, and is raised to that wherever it's used. The film's strain energy is that of its atoms as they stand, with the gas taken away, minus the relaxed film's. Two of the film's atoms count as bonded up to 0.33 Å beyond their covalent radii's sum, but not a metal to a metal, Si or Ge, nor two cations that only share an edge. A bond is listed as broken or made only if their distance also changes by more than 0.5 Å.", "cells_with_a_value": 5, "median_barrier_to_permeation_eV": {"r²SCAN+rVV10": 1.15, "rev-vdW-DF2": 1.19, "PBE0-D3(BJ)": 1.28, "r²SCAN": 1.39}, "methods_with_dispersion_agree_on_that": {"on_the_sign": true, "spread_eV": 0.13, "as_a_percent_of_r²SCAN+rVV10's": 11}, "median_barrier_to_diffusion_eV": {"r²SCAN+rVV10": 1.43, "rev-vdW-DF2": 1.47, "PBE0-D3(BJ)": 1.54, "r²SCAN": 1.48}, "r²SCAN+rVV10's_medians_with_the_gas's_zero-point_energy_eV": {"permeation": 1.17, "diffusion": 1.44}, "rough_permeability": {"about": "By transition-state theory at each cell's highest top alone: (kT/h) × (q_top/q_gas) × exp(−E/kT) × L²/(3V) ÷ RT. E is the barrier to permeation with no zero-point energy, L the path's repeat and V the cell's volume. q_top is the partition function of the gas's vibrations there, less the lowest, and q_gas the free ideal gas's in a unit volume, both from the bottoms of their wells. Every method takes r²SCAN+rVV10's vibrations. For a dilute gas, the flux through a film is this times the difference in pressure, divided by the thickness. It leaves out other paths and tops, tunnelling, the film's own motion and any change in the film on heating. It's therefore uncertain by a power of ten at best, and by many where the barrier is high, the film is cold or the cells differ. At 25 °C the median cell's lowest site would be half full at about 1e5 Pa, above which the gas isn't dilute and this may not hold.", "median_log10_of_mol_per_m_s_Pa": {"25 °C": {"r²SCAN+rVV10": -33.8, "rev-vdW-DF2": -34.5, "PBE0-D3(BJ)": -36.0, "r²SCAN": -37.9}, "200 °C": {"r²SCAN+rVV10": -26.5, "rev-vdW-DF2": -27.0, "PBE0-D3(BJ)": -27.9, "r²SCAN": -29.1}, "400 °C": {"r²SCAN+rVV10": -22.8, "rev-vdW-DF2": -23.1, "PBE0-D3(BJ)": -23.8, "r²SCAN": -24.6}, "900 °C": {"r²SCAN+rVV10": -19.0, "rev-vdW-DF2": -19.2, "PBE0-D3(BJ)": -19.6, "r²SCAN": -20.1}}, "r²SCAN+rVV10's_in_each_cell": {"25 °C": [-38.3, -22.1, -39.9, -25.2, -33.8], "200 °C": [-29.4, -19.1, -30.3, -21.1, -26.5], "400 °C": [-24.9, -17.6, -25.4, -19.0, -22.8], "900 °C": [-20.3, -16.0, -20.4, -16.9, -19.0]}}, "by_cell": {"cell 1": {"search": "The potential tried 71 windows and relaxed 9 hops among 17 sites, in 7,961 force calls. The path repeats after 11.7 Å. DFT was run at 2 of its 3 tops, and at 0 of rival paths.", "highest_top": {"energy_above_the_free_gas_eV": {"r²SCAN+rVV10": 1.4, "rev-vdW-DF2": 1.62, "PBE0-D3(BJ)": 1.41, "r²SCAN": 1.62}, "r²SCAN+rVV10": {"it_is": "a converged saddle", "zero-point_energy_above_the_free_gas's_eV": 0.03, "gas's_wavenumbers_per_cm": [180, 260], "nearest_contacts_Å": "Ar···O 2.62, Ar···O 2.64, Ar···O 2.73, Ar···O 2.77, Ar···Si 2.80, Ar···O 3.02", "gas's_Bader_charge": -0.01, "from_its_centre_to_the_untouched_film's_nearest_atom_Å": 2.17, "film's_largest_move_Å": "O 0.54", "film's_strain_energy_eV": 0.6, "film's_bonds_changed": "none", "film's_atoms_within_4_Å_of_that_centre": "O 0.88 -0.17 -2.46; O 1.78 -1.85 -0.63; O -0.68 -1.26 2.32; O -1.95 1.96 -0.21; Si -0.74 0.30 2.69; O 0.76 0.95 2.77; O 0.51 3.01 -0.08; Si -2.19 1.64 1.38; Si 2.10 -1.11 -2.01; Si -0.85 2.88 -0.99; O -0.38 2.20 -2.38; Si 0.18 1.02 -3.32; O 0.69 -3.26 1.42; Si 1.78 -3.22 0.22; Si -0.45 -2.85 2.50; O 3.48 -0.26 -1.84"}}, "barrier_to_diffusion_eV": {"r²SCAN+rVV10": 1.7, "rev-vdW-DF2": 1.87, "PBE0-D3(BJ)": 1.66, "r²SCAN": 1.71}, "the_step_across_that_top_in_r²SCAN+rVV10": {"gas's_move_Å": 6.3, "film's_largest_move_Å": 0.1, "smallest_ring_found_that_the_gas_passes_through": "Si₇O₆", "top_above_the_minima_on_its_two_sides,_at_the_relaxations'_settings_eV": [1.71, 1.53]}}, "cell 2": {"search": "The potential tried 71 windows and relaxed 6 hops among 14 sites, in 5,173 force calls. The path repeats after 11.9 Å. DFT was run at 2 of its 3 tops, and at 0 of rival paths.", "highest_top": {"energy_above_the_free_gas_eV": {"r²SCAN+rVV10": 0.46, "rev-vdW-DF2": 0.59, "PBE0-D3(BJ)": 0.51, "r²SCAN": 0.66}, "r²SCAN+rVV10": {"it_is": "a converged saddle", "zero-point_energy_above_the_free_gas's_eV": 0.02, "gas's_wavenumbers_per_cm": [110, 210], "nearest_contacts_Å": "Ar···O 2.77, Ar···O 2.77, Ar···O 2.79, Ar···O 2.80, Ar···Si 3.16, Ar···Si 3.27", "gas's_Bader_charge": 0.0, "from_its_centre_to_the_untouched_film's_nearest_atom_Å": 2.54, "film's_largest_move_Å": "O 0.29", "film's_strain_energy_eV": 0.19, "film's_bonds_changed": "none", "film's_atoms_within_4_Å_of_that_centre": "O 0.14 -1.17 -2.50; O 0.22 1.04 2.56; O -1.98 -1.76 -0.87; O 1.85 2.00 0.64; Si 1.71 1.52 2.18; Si -1.13 -2.14 -2.20; O -2.47 -1.22 1.78; O 2.72 1.39 -1.67; Si -2.96 -2.02 0.42; O 2.59 0.21 2.60; O 3.26 -1.24 -1.21; Si 2.55 2.64 -0.67; Si -1.03 1.32 3.53; Si 0.95 -0.60 -3.79"}}, "barrier_to_diffusion_eV": {"r²SCAN+rVV10": 0.74, "rev-vdW-DF2": 0.86, "PBE0-D3(BJ)": 0.77, "r²SCAN": 0.76}, "the_step_across_that_top_in_r²SCAN+rVV10": {"gas's_move_Å": 5.1, "film's_largest_move_Å": 0.1, "smallest_ring_found_that_the_gas_passes_through": "Si₈O₇", "top_above_the_minima_on_its_two_sides,_at_the_relaxations'_settings_eV": [0.61, 0.75]}}, "cell 3": {"search": "The potential tried 73 windows and relaxed 18 hops among 11 sites, in 13,898 force calls. The path repeats after 16.6 Å. DFT was run at 3 of its 5 tops, and at 1 of rival paths.", "highest_top": {"energy_above_the_free_gas_eV": {"r²SCAN+rVV10": 1.52, "rev-vdW-DF2": 1.57, "PBE0-D3(BJ)": 1.64, "r²SCAN": 1.76}, "r²SCAN+rVV10": {"it_is": "a converged saddle", "zero-point_energy_above_the_free_gas's_eV": 0.03, "gas's_wavenumbers_per_cm": [150, 260], "nearest_contacts_Å": "Ar···O 2.57, Ar···O 2.64, Ar···O 2.75, Ar···O 2.85, Ar···Si 2.97, Ar···O 3.05", "gas's_Bader_charge": -0.01, "from_its_centre_to_the_untouched_film's_nearest_atom_Å": 1.89, "film's_largest_move_Å": "O 0.71", "film's_strain_energy_eV": 0.89, "film's_bonds_changed": "none", "film's_atoms_within_4_Å_of_that_centre": "O 2.33 0.63 -0.89; O -2.57 0.15 0.56; O -1.51 -2.27 0.35; O 0.78 -2.10 1.77; Si 1.65 1.97 -1.50; O 0.82 2.90 -0.48; O -1.39 2.58 0.96; O 0.63 1.54 -2.70; Si -2.89 -1.41 0.36; Si -0.65 -2.80 1.62; Si -2.74 1.77 0.49; Si 3.44 -0.20 -0.05; O 3.00 -1.62 0.63; Si -0.03 3.45 0.80; O -3.03 2.09 -1.08; O -2.69 -0.02 -2.75; Si 2.35 -2.46 1.86; O 0.92 3.27 2.10"}}, "barrier_to_diffusion_eV": {"r²SCAN+rVV10": 1.78, "rev-vdW-DF2": 1.79, "PBE0-D3(BJ)": 1.87, "r²SCAN": 1.83}, "the_step_across_that_top_in_r²SCAN+rVV10": {"gas's_move_Å": 5.0, "film's_largest_move_Å": 0.3, "smallest_ring_found_that_the_gas_passes_through": "Si₇O₇", "top_above_the_minima_on_its_two_sides,_at_the_relaxations'_settings_eV": [1.65, 1.48]}}, "cell 4": {"search": "The potential tried 72 windows and relaxed 14 hops among 16 sites, in 6,857 force calls. The path repeats after 11.6 Å. DFT was run at 1 of its 5 tops, and at 0 of rival paths.", "highest_top": {"energy_above_the_free_gas_eV": {"r²SCAN+rVV10": 0.63, "rev-vdW-DF2": 0.71, "PBE0-D3(BJ)": 0.74, "r²SCAN": 0.86}, "r²SCAN+rVV10": {"it_is": "a converged saddle", "zero-point_energy_above_the_free_gas's_eV": 0.02, "gas's_wavenumbers_per_cm": [160, 230], "nearest_contacts_Å": "Ar···O 2.71, Ar···O 2.74, Ar···O 2.82, Ar···O 2.88, Ar···O 2.99, Ar···O 3.00", "gas's_Bader_charge": -0.01, "from_its_centre_to_the_untouched_film's_nearest_atom_Å": 2.44, "film's_largest_move_Å": "O 0.28", "film's_strain_energy_eV": 0.21, "film's_bonds_changed": "none", "film's_atoms_within_4_Å_of_that_centre": "O -0.82 -2.57 0.27; O -0.04 2.37 -1.38; O 0.43 -1.43 2.40; O 1.08 2.38 1.20; O -0.24 0.27 -2.96; O -2.11 -1.29 -1.71; Si 0.20 3.11 0.04; O 2.88 0.76 -1.09; Si -0.44 -2.67 1.84; Si 2.28 1.48 1.90; Si -1.82 -0.15 -2.85; Si 0.27 1.83 -2.87; Si -1.76 -2.73 -1.04; Si 1.57 -0.44 3.01; O -2.51 1.24 -2.37; Si 3.64 0.50 0.31; O -1.29 3.43 0.67; O 3.77 -1.12 0.52"}}, "barrier_to_diffusion_eV": {"r²SCAN+rVV10": 0.89, "rev-vdW-DF2": 0.94, "PBE0-D3(BJ)": 0.97, "r²SCAN": 0.93}, "the_step_across_that_top_in_r²SCAN+rVV10": {"gas's_move_Å": 5.3, "film's_largest_move_Å": 0.2, "smallest_ring_found_that_the_gas_passes_through": "Si₇O₆", "top_above_the_minima_on_its_two_sides,_at_the_relaxations'_settings_eV": [0.84, 0.72]}}, "cell 5": {"search": "The potential tried 73 windows and relaxed 14 hops among 11 sites, in 10,780 force calls. The path repeats after 11.8 Å. DFT was run at 1 of its 3 tops, and at 1 of rival paths.", "highest_top": {"energy_above_the_free_gas_eV": {"r²SCAN+rVV10": 1.15, "rev-vdW-DF2": 1.19, "PBE0-D3(BJ)": 1.28, "r²SCAN": 1.39}, "r²SCAN+rVV10": {"it_is": "a converged saddle", "zero-point_energy_above_the_free_gas's_eV": 0.02, "gas's_wavenumbers_per_cm": [120, 250], "nearest_contacts_Å": "Ar···O 2.60, Ar···O 2.72, Ar···O 2.76, Ar···Si 2.91, Ar···O 3.09, Ar···O 3.14", "gas's_Bader_charge": 0.0, "from_its_centre_to_the_untouched_film's_nearest_atom_Å": 1.96, "film's_largest_move_Å": "O 0.66", "film's_strain_energy_eV": 0.7, "film's_bonds_changed": "none", "film's_atoms_within_4_Å_of_that_centre": "O -2.54 -0.45 -0.30; O 2.13 0.27 1.67; O 2.39 0.91 -1.04; Si 2.90 0.07 0.23; O 0.81 -2.95 0.46; O 0.50 1.39 -2.76; Si -2.65 0.45 -1.63; O -1.92 1.89 -1.65; Si -2.64 -1.47 0.98; O 2.85 -1.48 -0.26; O -2.33 -0.56 2.29; O -1.64 -2.74 1.07; O 0.04 0.05 3.37; O -1.88 -0.29 -2.86; Si 2.07 1.61 -2.44; Si 1.65 0.05 3.21; Si -0.75 2.43 -2.64; O 1.24 3.47 0.17; O -1.38 -2.75 -2.20; Si 2.39 -2.94 0.22; Si -0.50 -3.82 0.78; Si -1.49 -0.42 3.67"}}, "barrier_to_diffusion_eV": {"r²SCAN+rVV10": 1.43, "rev-vdW-DF2": 1.47, "PBE0-D3(BJ)": 1.54, "r²SCAN": 1.48}, "the_step_across_that_top_in_r²SCAN+rVV10": {"gas's_move_Å": 9.0, "film's_largest_move_Å": 0.0, "smallest_ring_found_that_the_gas_passes_through": "Si₇O₇", "top_above_the_minima_on_its_two_sides,_at_the_relaxations'_settings_eV": [1.39, 1.41]}}}, "run_times": ["r²SCAN+rVV10 relaxation and vibrations of the free gas, in VASP (1 atoms): 98 s on 16 vCPUs (Intel Xeon).", "single points in r²SCAN+rVV10, then rev-vdW-DF2, then r²SCAN, then PBE0-D3(BJ), in VASP, 16 runs (1 to 111 atoms): 177 to 2,340 s each on 16 vCPUs (AMD EPYC, Intel Xeon).", "r²SCAN+rVV10 relaxation of the film alone, in VASP, 8 runs (110 atoms): 211 to 522 s each on 16 vCPUs (AMD EPYC, Intel Xeon).", "the search for sites and paths with the learned potential PET-MAD-S 1.6, 5 runs (111 atoms): 893 to 2,869 s each on 16 vCPUs (AMD EPYC).", "r²SCAN+rVV10 relaxation of the gas at a site, in VASP, 18 runs (111 atoms): 132 to 504 s each on 16 vCPUs (AMD EPYC, Intel Xeon).", "r²SCAN+rVV10 search for the saddle at a top, in VASP, 11 runs (111 atoms): 384 to 884 s each on 16 vCPUs (AMD EPYC, Intel Xeon).", "r²SCAN+rVV10 relaxations from both sides of the highest top, in VASP, 5 runs (111 atoms): 949 to 2,016 s each on 16 vCPUs (AMD EPYC, Intel Xeon).", "single points in r²SCAN+rVV10, in VASP, 10 runs (110 atoms): 268 to 562 s each on 16 vCPUs (AMD EPYC, Intel Xeon).", "r²SCAN+rVV10 vibrations of the gas in the held film, in VASP, 10 runs (111 atoms): 422 to 565 s each on 16 vCPUs (AMD EPYC, Intel Xeon)."]}